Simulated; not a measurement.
{"formula": "ScZr4As5", "space_group": "Immm", "property": "orbital make-up of the electronic states", "method": {"name": "r²SCAN, with Löwdin's projections of the states", "program": "our DFT code", "known_error": "In our tests on 61 crystals, our DFT code and VASP agreed within 0.05 eV on a centre and 1 point on a share nine times in ten, but another choice of orbitals often changes a share by 10 to 60% of itself, and typically moves a centre by 0.1 eV, or by 0.3 for an early metal's d and 0.7 for a metal's p."}, "notes": ["Our DFT code projects the states on free atoms' orbitals, made orthogonal by Löwdin's method, and our own script averages over energy, so counts and shares are approximate.", "A shell's centre is the mean energy of the middle 80% of its filled states, over all its element's atoms, and its marks are the means around their 10% and 90% points. Its count includes its share of the bonds, so a formally empty shell has one too.", "Energies are from the Fermi level, and states are counted down to −17 eV. A shell may have gaps between its marks, so its centre is a mean and needn't be a level. Weight in a distant band can pull a mark far out, and the centre too.", "Densities of states are of both spins, and are converged to about 5%, except beside narrow peaks and in dips. Those at the Fermi level are averaged over about 0.1 eV, so beside a steep edge they take in its tail.", "The rest of the states lies in shells that aren't named, such as most elements' outer s, or in no orbital, as between the atoms. Most metals' empty p shells aren't projected on, so their neighbours' counts and shares take in part of that weight.", "The d shell of Sc is wide enough to take in part of the neighbours' states, so its weight in the filled states and at the Fermi level can be too high."], "structure": {"cell": {"a": 3.865, "b": 5.45, "c": 19.308}, "sites": [["Sc", "2a", 0, 0, 0], ["Zr", "4i", 0, 0, 0.2013], ["Zr", "4i", 0, 0, 0.3987], ["As", "2d", 0.5, 0, 0.5], ["As", "4j", 0.5, 0, 0.0993], ["As", "4j", 0.5, 0, 0.3]], "relaxed_in": "r²SCAN", "starting_structure": "a calculated one from the Alexandria database"}, "values": {"filled_shells": {"Sc 3d": {"electrons_per_atom": 1.9, "centre_eV": -3.17, "lower_mark_eV": null, "upper_mark_eV": -0.6}, "Zr 4d": {"electrons_per_atom": 3.0, "centre_eV": -3.37, "lower_mark_eV": null, "upper_mark_eV": -0.5}, "As 4s": {"electrons_per_atom": 1.5, "centre_eV": -11.89, "lower_mark_eV": -12.5, "upper_mark_eV": -10.8}, "As 4p": {"electrons_per_atom": 3.9, "centre_eV": -3.93, "lower_mark_eV": -5.5, "upper_mark_eV": -2.3}}, "states_at_the_fermi_level_per_eV_per_atom": 0.46, "mean_states_per_eV_per_atom_in_ranges_from_the_fermi_level": {"−1.5 to 0 eV": 0.26, "−0.3 to 0 eV": 0.4, "0 to 0.3 eV": 0.5, "0 to 1.5 eV": 0.77}, "shares_at_the_fermi_level_percent": {"Zr 4d": 71, "As 4p": 12, "Sc 3d": 11, "As 4s": 1, "the rest": 5}, "states_at_the_fermi_level_per_eV_per_atom_of_its_element": {"Sc 3d": 0.5, "Zr 4d": 0.81, "As 4s": 0.008, "As 4p": 0.11}}, "ground_state": {"method": "r²SCAN", "program": "our DFT code", "energy_above_hull_meV_per_atom": 42, "magnetic_order": "none"}, "notes_on_the_results": {"notes": ["Part of Sc 3d lies far down, among the s bands, which pull its lower mark down to −8.1 eV, so that isn't given as a value.", "Part of Zr 4d lies far down, among the s bands, which pull its lower mark down to −8.3 eV, so that isn't given as a value.", "Within 1.5 eV of the Fermi level the density of states, per eV and atom and averaged over about 0.1 eV, is highest (1.27) at the upper end of that range. Within 1.5 eV of the Fermi level it is lowest (0.13) at the lower end of that range."]}, "run_times": {"this_property": ["Our DFT code, r²SCAN single point with density of states (10 atoms, 9×9×9 k-mesh, 17×17×17 k-mesh for the density of states): 63 s on 16 vCPUs (AMD EPYC)."]}}